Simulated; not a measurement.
{"formula": "RhPdAuSn", "space_group": "F-43m", "property": "band gap", "method": {"name": "HSE06, without phonons or spin–orbit coupling", "program": "dft", "known_error": "In our tests HSE06 closed several narrow gaps, of up to 0.3 eV, and an optical one of 0.75 eV. A zero can also be false where the real crystal has a lower symmetry."}, "values": {"band_gap_eV": 0.0, "band_gap_with_spin_orbit_eV": null}, "structure": {"cell": {"a": 6.406}, "sites": [["Rh", "4a", 0, 0, 0], ["Pd", "4b", 0.5, 0.5, 0.5], ["Au", "4c", 0.25, 0.25, 0.25], ["Sn", "4d", 0.75, 0.75, 0.75]], "relaxed_in": "r²SCAN", "starting_structure": "a calculated one from the Alexandria database"}, "ground_state": {"method": "r²SCAN", "program": "dft", "energy_above_hull_meV_per_atom": 56, "band_gap_eV": 0.0, "band_gap_with_spin_orbit_eV": 0.0, "magnetic_order": "none"}, "notes_on_the_results": {"notes": ["HSE06 with spin–orbit coupling wasn't run, since so plain a metal would have no gap with it either."]}, "run_times": {"this_property": ["HSE06 single point with band energies (4 atoms, 6×6×6 k-mesh, bands at 4 k-points): 18 s on 16 vCPUs (Intel Xeon)."]}}